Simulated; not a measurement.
{"subject": "Diffusion of F along the coincidence interface of Mo(110) with N-terminated WC-type TaN(0001)", "series": ["Solutes and the host's own atoms diffusing along the coincidence interface of Mo(110) with N-terminated WC-type TaN(0001), in which the moving element changes", "Diffusion of F along interfaces of Mo (bcc), in which the liner or cap changes"], "method": "Plane-wave PAW r²SCAN, at a cutoff of 570 eV, with no spin–orbit coupling, zero-point energy, tunnelling or entropy. The periodic cell has 187 sites and one defect, 7.7 Å from its images. Its size is fixed, as are the atoms at its second interface, 12.6 Å away through the Mo and 10.1 Å on the other side. The perfect crystal's cell has 128 sites, and meshes that are about as dense. A learned potential proposed the defect's forms and the hops between them, some of several atoms at once, from 4.5 Å into the Mo, where heights are negative, to 1.0 Å beyond the interface. The guest wasn't tried on the sites of the TaN or inside that, where it may lie lower. An optimiser of ours then relaxed on r²SCAN's forces the forms that might be lowest, and the forms and saddles of the lowest routes, aiming at 0.03 eV/Å, on 3 k-points and with a Gaussian smearing of 0.25 eV. Those runs had no spin. Hops in which atoms pass from site to site in a ring round the cell were left out. Each relaxed hop was traced from end to end, in steps that move no atom by more than about 1 Å, so a short one may have no points but its ends and its top. No frequencies were calculated. Each energy is a single point on 24 k-points, with a search for lower electronic states, extrapolated from a smearing of 0.15 eV. There the program solves a few k-points and interpolates to the rest, and the search's trials take a coarser mesh. The other methods are such single points on r²SCAN's deciding structures, on 24 k-points, scaled to their own volume of Mo: PBEsol (510 eV, lengths × 0.9932) and RPBE (510 eV, lengths × 1.008). Lengths, charges and moments are r²SCAN's. A route is a chain of hops that carries F on without end, at least partly along the named direction, and its migration barrier is its highest point over that defect's lowest form. A guest and its vacancy or extra atom travel together, within about half the cell's width, so routes on which they part are left out. Each activation energy counts from the lowest state in its own cell, so where the interface binds the mover it can have a higher one than the crystal and still carry more. An activation energy adds the cost of forming that defect from the lowest state of F in the same cell, with the host's atoms taken from or given to the perfect crystal.", "known_errors": "In random cases without a gap, a second search, twice as hard and on another potential, changed the easiest direction's value by 0.03 eV on average (2% of the mean value), and by over 0.1 eV in 4 of 32, and the other direction's by 0.02 eV on average (1% of the mean value), and by over 0.1 eV in 3 of 32. In tests, mostly of metals' grain boundaries, a new search in a cell of about twice the area changed the easiest direction's value by 0.15 eV on average (8% of the mean value), and by over 0.1 eV in 7 of 12, and the other direction's by 0.13 eV on average (6% of the mean value), and by over 0.1 eV in 3 of 11. One ordered boundary or interface at 0 K isn't a real one, which is more disordered and has many routes.", "lab_check": "This sort missed its lab check, of activation energies along wires' interfaces. Differences between liners or caps were off by 0.39 eV, or 128% of their measured size. Real liners and caps are often amorphous, and ours are crystals.", "clean_interface": {"method": "r²SCAN", "surface_cells_of_wire_and_partner": [15, 14], "angle_between_their_shortest_lattice_vectors_deg": 0.4, "wire_strain_percent": 0, "partner_principal_strains_percent": [1.4, -0.7], "wire_thickness_A": 12.6, "partner_thickness_A": 10.1, "wire_atoms_in_a_full_layer": 15, "wire_atoms_added_at_the_interface": -1, "wires_outer_layers": [{"atoms": 14, "spacing_from_the_partners_first_layer_A": 1.42}], "pairs_across_the_interface": {"Mo-N": {"shortest_A": 2.14, "within_2.7_A": {"pairs_per_nm2": 39.9, "mean_A": 2.22}}, "Mo-Ta": {"shortest_A": 2.81, "within_3.89_A": {"pairs_per_nm2": 13.3, "mean_A": 2.83}}}, "work_of_parting_one_layer_within_the_wire_J_m2": 5.94, "found_by": "learned potentials' searches over translations and the number of the wire's atoms, with the lowest forms relaxed in r²SCAN. The orientation and termination were chosen, and the interface was kept sharp."}, "in_the_perfect_crystal": [{"defect": "F on a site", "searched": {"PET-MAD": {"starts": 5, "forms": 1}, "r²SCAN": {"forms": 1}}, "forms": [{"form": "A", "F": {"neighbours_A": {"Mo": [2.16, 2.32, 2.32, 2.33, 2.33]}, "next_atom_beyond_those_A": 3.35, "Voronoi_volume_A3": 14.7, "from_the_nearest_Mo_site_A": 1.08, "Bader_charge_e": -0.79}, "over_the_lowest_form_eV": {"r²SCAN": 0.0}}], "lowest_form_over_the_lowest_state_of_F_here_eV": {"r²SCAN": 0.0, "PBEsol": 0.0, "RPBE": 0.0}}, {"defect": "F in place of Mo, with one Mo vacancy", "not_calculated": "The learned potential put this defect's forms, and any routes that it found, over 1 eV above another's."}, {"defect": "F as an interstitial", "searched": {"PET-MAD": {"starts": 18, "forms": 1, "paths": 12}, "r²SCAN": {"forms": 1, "paths": 4}}, "forms": [{"form": "A", "F": {"neighbours_A": {"Mo": [2.03, 2.03, 2.03, 2.04]}, "next_atom_beyond_those_A": 2.9, "Voronoi_volume_A3": 11.0, "Bader_charge_e": -0.82}, "over_the_lowest_form_eV": {"r²SCAN": 0.0}}], "lowest_form_over_the_lowest_state_of_F_here_eV": {"r²SCAN": 0.35, "PBEsol": 0.41, "RPBE": 0.51}, "main_hops": [{"hop": 1, "between_forms": ["A", "A"], "atoms_that_move_A": [["F", 1.58]], "F_at_the_top": {"neighbours_A": {"Mo": [1.99, 1.99, 2.07, 2.35, 2.36]}, "next_atom_beyond_those_A": 2.78, "Voronoi_volume_A3": 11.0, "Bader_charge_e": -0.83}, "top_over_its_two_ends_eV": {"r²SCAN": [0.22, 0.22]}, "top_over_the_lowest_form_eV": {"r²SCAN": 0.22}}], "lowest_route_in_any_direction": {"hops_in_a_repeat": 2, "repeat_A": 3.15, "highest_hop": 1, "migration_barrier_eV": {"r²SCAN": 0.22, "PBEsol": 0.24, "RPBE": 0.21}}}], "at_the_interface": [{"defect": "F on a site", "searched": {"PET-MAD": {"starts": 45, "forms": 31}, "r²SCAN": {"forms": 2}}, "forms": [{"form": "A", "F": {"height_A": -1.31, "neighbours_A": {"Mo": [2.13, 2.25, 2.3, 2.36, 2.64], "N": [2.63, 2.65]}, "next_atom_beyond_those_A": 2.98, "Voronoi_volume_A3": 13.8, "from_the_nearest_Mo_site_A": 1.37, "Bader_charge_e": -0.77}, "over_the_lowest_form_eV": {"r²SCAN": 0.0}}], "lowest_form_over_the_lowest_state_of_F_here_eV": {"r²SCAN": 0.37, "PBEsol": 0.36, "RPBE": 0.06}}, {"defect": "F in place of Mo, with one Mo vacancy", "not_calculated": "The learned potential put this defect's forms, and any routes that it found, over 1 eV above another's."}, {"defect": "F as an interstitial", "searched": {"PET-MAD": {"starts": 224, "forms": 35, "paths": 202}, "r²SCAN": {"forms": 15, "paths": 15, "further_tops_looked_at": 5}}, "forms": [{"form": "A", "F": {"height_A": -1.12, "neighbours_A": {"Mo": [2.04, 2.1, 2.11, 2.16]}, "next_atom_beyond_those_A": 2.47, "Voronoi_volume_A3": 11.2, "Bader_charge_e": -0.78}, "over_the_lowest_form_eV": {"r²SCAN": 0.0}}, {"form": "B", "F": {"height_A": -1.14, "neighbours_A": {"Mo": [2.04, 2.1, 2.11, 2.14], "N": [2.48, 2.57, 2.67]}, "next_atom_beyond_those_A": 3.1, "Voronoi_volume_A3": 11.3, "Bader_charge_e": -0.78}, "over_the_lowest_form_eV": {"r²SCAN": 0.01}}, {"form": "C", "F": {"height_A": -1.1, "neighbours_A": {"Mo": [2.05, 2.1, 2.11, 2.18]}, "next_atom_beyond_those_A": 2.48, "Voronoi_volume_A3": 11.1, "Bader_charge_e": -0.78}, "over_the_lowest_form_eV": {"r²SCAN": 0.1}}, {"form": "D", "F": {"height_A": -1.24, "neighbours_A": {"Mo": [2.06, 2.06, 2.11, 2.24]}, "next_atom_beyond_those_A": 2.51, "Voronoi_volume_A3": 10.7, "Bader_charge_e": -0.79}, "over_the_lowest_form_eV": {"r²SCAN": 0.57}}, {"form": "E", "F": {"height_A": -1.19, "neighbours_A": {"Mo": [2.04, 2.05, 2.08, 2.16]}, "next_atom_beyond_those_A": 2.56, "Voronoi_volume_A3": 10.5, "Bader_charge_e": -0.78}, "over_the_lowest_form_eV": {"r²SCAN": 0.79}}, {"form": "F", "F": {"height_A": -1.12, "neighbours_A": {"Mo": [2.03, 2.05, 2.07, 2.12]}, "next_atom_beyond_those_A": 2.51, "Voronoi_volume_A3": 10.6, "Bader_charge_e": -0.78}, "over_the_lowest_form_eV": {"r²SCAN": 0.81}}, {"form": "G", "F": {"height_A": -1.58, "neighbours_A": {"Mo": [2.15, 2.15, 2.17, 2.22, 2.26], "N": [2.42]}, "next_atom_beyond_those_A": 2.87, "Voronoi_volume_A3": 11.3, "Bader_charge_e": -0.81}, "over_the_lowest_form_eV": {"r²SCAN": 1.23}}, {"form": "H", "F": {"height_A": -1.32, "neighbours_A": {"Mo": [2.01, 2.06, 2.07, 2.13], "N": [2.28]}, "next_atom_beyond_those_A": 3.12, "Voronoi_volume_A3": 11.6, "Bader_charge_e": -0.8}, "over_the_lowest_form_eV": {"r²SCAN": 1.88}}, {"form": "I", "F": {"height_A": -1.41, "neighbours_A": {"Mo": [1.99, 2.06, 2.07, 2.08], "N": [2.3]}, "next_atom_beyond_those_A": 2.96, "Voronoi_volume_A3": 11.2, "Bader_charge_e": -0.8}, "over_the_lowest_form_eV": {"r²SCAN": 2.3}}], "lowest_form_over_the_lowest_state_of_F_here_eV": {"r²SCAN": 0.0, "PBEsol": 0.0, "RPBE": 0.0}, "main_hops": [{"hop": 1, "between_forms": ["G", "C"], "atoms_that_move_A": [["F", 1.71]], "F_at_the_top": {"height_A": -1.79, "neighbours_A": {"Mo": [2.04, 2.13, 2.17, 2.26, 2.5, 2.51], "N": [2.55]}, "next_atom_beyond_those_A": 3.15, "Voronoi_volume_A3": 11.1, "Bader_charge_e": -0.82}, "top_over_its_two_ends_eV": {"r²SCAN": [0.11, 1.25]}, "top_over_the_lowest_form_eV": {"r²SCAN": 1.34}}, {"hop": 2, "between_forms": ["A", "B"], "atoms_that_move_A": [["F", 2.88]], "F_at_the_top": {"height_A": -1.49, "neighbours_A": {"Mo": [2.04, 2.05, 2.12, 2.32, 2.57], "N": [2.35]}, "next_atom_beyond_those_A": 3.01, "Voronoi_volume_A3": 11.5, "Bader_charge_e": -0.81}, "top_over_its_two_ends_eV": {"r²SCAN": [1.41, 1.39]}, "top_over_the_lowest_form_eV": {"r²SCAN": 1.41}}, {"hop": 3, "between_forms": ["B", "G"], "atoms_that_move_A": [["F", 1.81]], "F_at_the_top": {"height_A": -1.44, "neighbours_A": {"Mo": [2.07, 2.09, 2.12, 2.23, 2.6], "N": [2.32]}, "next_atom_beyond_those_A": 2.99, "Voronoi_volume_A3": 11.4, "Bader_charge_e": -0.8}, "top_over_its_two_ends_eV": {"r²SCAN": [1.45, 0.23]}, "top_over_the_lowest_form_eV": {"r²SCAN": 1.46}}, {"hop": 4, "between_forms": ["A", "C"], "atoms_that_move_A": [["F", 2.9], ["Mo", 0.81]], "F_at_the_top": {"height_A": -1.55, "neighbours_A": {"Mo": [2.02, 2.03, 2.11, 2.42, 2.49], "N": [2.4]}, "next_atom_beyond_those_A": 3.0, "Voronoi_volume_A3": 11.6, "Bader_charge_e": -0.81}, "top_over_its_two_ends_eV": {"r²SCAN": [1.5, 1.41]}, "top_over_the_lowest_form_eV": {"r²SCAN": 1.5}}, {"hop": 5, "between_forms": ["H", "D"], "atoms_that_move_A": [["F", 1.63]], "F_at_the_top": {"height_A": -1.14, "neighbours_A": {"Mo": [1.99, 2.05, 2.09, 2.53], "N": [2.28]}, "next_atom_beyond_those_A": 2.84, "Voronoi_volume_A3": 11.7, "Bader_charge_e": -0.8}, "top_over_its_two_ends_eV": {"r²SCAN": [0.38, 1.7]}, "top_over_the_lowest_form_eV": {"r²SCAN": 2.26}}, {"hop": 6, "between_forms": ["E", "I"], "atoms_that_move_A": [["F", 1.69]], "F_at_the_top": {"height_A": -1.56, "neighbours_A": {"Mo": [1.98, 1.99, 2.07]}, "next_atom_beyond_those_A": 2.41, "Voronoi_volume_A3": 10.9, "Bader_charge_e": -0.81}, "top_over_its_two_ends_eV": {"r²SCAN": [1.7, 0.19]}, "top_over_the_lowest_form_eV": {"r²SCAN": 2.49}}, {"hop": 7, "between_forms": ["E", "H"], "atoms_that_move_A": [["F", 1.84]], "F_at_the_top": {"height_A": -1.63, "neighbours_A": {"Mo": [1.97, 1.99, 2.07]}, "next_atom_beyond_those_A": 2.41, "Voronoi_volume_A3": 11.3, "Bader_charge_e": -0.81}, "top_over_its_two_ends_eV": {"r²SCAN": [1.77, 0.68]}, "top_over_the_lowest_form_eV": {"r²SCAN": 2.56}}, {"hop": 8, "between_forms": ["F", "I"], "atoms_that_move_A": [["F", 1.97]], "F_at_the_top": {"height_A": -1.61, "neighbours_A": {"Mo": [1.97, 1.98, 2.08]}, "next_atom_beyond_those_A": 2.42, "Voronoi_volume_A3": 10.9, "Bader_charge_e": -0.81}, "top_over_its_two_ends_eV": {"r²SCAN": [1.77, 0.28]}, "top_over_the_lowest_form_eV": {"r²SCAN": 2.58}}], "lowest_route_along_[-111]": {"hops_in_a_repeat": 11, "repeat_A": {"[-111]": 13.64, "[1-12]": 7.72}, "highest_hop": 8, "migration_barrier_eV": {"r²SCAN": 2.58, "PBEsol": 2.36, "RPBE": 2.36}}, "lowest_route_along_[1-12]": {"hops_in_a_repeat": 4, "repeat_A": {"[-111]": 0.0, "[1-12]": 7.72}, "highest_hop": 4, "migration_barrier_eV": {"r²SCAN": 1.5, "PBEsol": 1.4, "RPBE": 1.36}}}], "result": {"in the perfect crystal": {"carried_in_r²SCAN_by": "F as an interstitial", "activation_energy_eV": {"r²SCAN": 0.57, "PBEsol": 0.65, "RPBE": 0.71}}, "along [-111]": {"carried_in_r²SCAN_by": "F as an interstitial", "activation_energy_eV": {"r²SCAN": 2.58, "PBEsol": 2.36, "RPBE": 2.36}}, "along [1-12]": {"carried_in_r²SCAN_by": "F as an interstitial", "activation_energy_eV": {"r²SCAN": 1.5, "PBEsol": 1.4, "RPBE": 1.36}}, "segregation_energy_eV_negative_if_bound": {"r²SCAN": -2.18, "PBEsol": -1.81, "RPBE": -1.79}, "easiest_top_over_the_lowest_state_in_the_perfect_crystal_eV": {"r²SCAN": -0.68, "PBEsol": -0.41, "RPBE": -0.43}, "easiest_direction_less_the_perfect_crystal_eV": {"r²SCAN": 0.93, "PBEsol": 0.75, "RPBE": 0.64}, "agreement": "The methods agree on the sign. In r²SCAN, PBEsol and RPBE the activation energy is higher along the interface. They span 0.29 eV, or 31% of the largest.", "with_the_segregation_energy_counted": {"about": "That difference plus the segregation energy is the change in the activation energy of the flux of F, while it's dilute and in equilibrium with the perfect crystal. A strongly bound one soon fills its sites, and then gains less.", "easiest_direction_less_the_perfect_crystal_eV": {"r²SCAN": -1.25, "PBEsol": -1.06, "RPBE": -1.14}, "agreement": "The methods agree on the sign. In r²SCAN, PBEsol and RPBE that flux has a lower activation energy along the interface. They span 0.19 eV, or 15% of the largest."}, "log10_rates": {"about": "The common logarithm of (kT/h) exp(−E/kT), per second, with that activation energy as E. The prefactor is assumed, and entropies and correlation are left out, so it may be off by a few powers of ten.", "at_100_C": {"easiest direction": {"r²SCAN": -7.4, "PBEsol": -6.0, "RPBE": -5.5, "spread": 1.9}, "perfect crystal": {"r²SCAN": 5.2, "PBEsol": 4.1, "RPBE": 3.3, "spread": 1.9}}, "at_400_C": {"easiest direction": {"r²SCAN": 1.9, "PBEsol": 2.7, "RPBE": 3.0, "spread": 1.1}, "perfect crystal": {"r²SCAN": 8.9, "PBEsol": 8.3, "RPBE": 7.8, "spread": 1.1}}}}, "structures": {"of": "F as an interstitial, at the interface, relaxed in r²SCAN", "cell_A": [[0.0, 7.7175, 0.0], [-13.6428, 0.0, 0.0], [0.6107, 1.8029, 22.695]], "interface_at_z_A": 11.35, "symbols": "Mo Mo Mo Mo Mo Mo Mo Mo Mo Mo Mo Mo Mo Mo Mo Ta Ta Ta Ta Ta Ta Ta Ta Ta Ta Ta Ta Ta Ta N N N N N N N N N N N N N N Mo Mo Mo Mo Mo Mo Mo Mo Mo Mo Mo Mo Mo Mo Mo Mo Mo Mo Mo Mo Mo Mo Mo Mo Mo Mo Mo Mo Mo Mo Mo Mo Mo Mo Mo Mo Mo Mo Mo Mo Mo Mo Mo Mo Mo Mo Mo Mo Mo Mo Mo Mo Mo Mo Mo Mo Mo Mo Mo Mo N N N N N N N N N N N N N N Ta Ta Ta Ta Ta Ta Ta Ta Ta Ta Ta Ta Ta Ta N N N N N N N N N N N N N N Ta Ta Ta Ta Ta Ta Ta Ta Ta Ta Ta Ta Ta Ta N N N N N N N N N N N N N N Mo Mo Mo Mo Mo Mo Mo Mo Mo Mo Mo Mo Mo Mo F", "lowest_form_A": [[2.84, -5.92, 22.24], [1.86, -3.54, 22.28], [1.14, -0.99, 22.14], [5.51, -5.69, 22.22], [4.52, -3.18, 22.16], [3.78, -0.6, 22.22], [8.24, -5.53, 22.07], [7.29, -3.04, 22.18], [6.44, -0.48, 22.2], [11.09, -5.78, 22.06], [10.14, -3.08, 22.05], [9.21, -0.42, 22.05], [13.85, 1.66, 22.1], [12.91, -3.39, 22.07], [12.03, -0.74, 22.06], [10.18, -2.98, 19.2], [7.3, -2.43, 19.22], [4.36, -1.84, 19.28], [1.38, -1.24, 19.28], [12.1, -0.73, 19.21], [9.22, -0.23, 19.19], [6.33, 0.34, 19.23], [3.37, 0.92, 19.3], [14.04, 1.52, 19.24], [11.14, -5.72, 19.2], [8.26, -5.19, 19.2], [5.35, -4.61, 19.26], [2.38, -4.01, 19.32], [13.06, -3.46, 19.22], [10.5, -1.34, 20.61], [7.66, -0.77, 20.51], [4.77, -0.21, 20.51], [1.61, 0.48, 20.64], [12.4, 0.93, 20.63], [9.55, 1.38, 20.6], [6.69, -5.72, 20.5], [3.77, -5.15, 20.58], [0.64, -4.49, 20.63], [11.44, -4.07, 20.61], [8.6, -3.58, 20.58], [5.73, -2.95, 20.52], [2.65, -2.31, 20.7], [13.34, -1.78, 20.62], [1.23, -1.24, 1.73], [0.32, -6.4, 1.75], [13.09, -3.8, 1.67], [3.96, -1.13, 1.73], [3.05, -6.32, 1.75], [2.15, -3.78, 1.74], [6.73, -1.08, 1.62], [5.79, -6.23, 1.62], [4.86, -3.68, 1.65], [9.46, -1.1, 1.6], [8.55, -6.23, 1.6], [7.64, -3.65, 1.6], [12.18, -1.21, 1.64], [11.27, -6.31, 1.62], [10.37, -3.71, 1.61], [0.33, -2.44, 3.94], [13.07, 0.15, 3.92], [12.16, -4.98, 3.9], [3.08, -2.44, 3.94], [2.16, 0.13, 3.96], [1.24, -5.01, 3.96], [5.81, -2.41, 3.88], [4.9, 0.15, 3.91], [3.99, -5.01, 3.92], [8.53, -2.38, 3.85], [7.62, 0.2, 3.85], [6.72, -4.96, 3.86], [11.26, -2.4, 3.87], [10.35, 0.18, 3.86], [9.44, -4.95, 3.84], [13.07, -3.68, 6.15], [12.16, -1.11, 6.13], [11.26, -6.23, 6.08], [2.15, -3.71, 6.16], [1.25, -1.13, 6.15], [0.33, -6.26, 6.16], [4.9, -3.71, 6.12], [3.97, -1.14, 6.13], [3.07, -6.29, 6.14], [7.62, -3.7, 6.06], [6.72, -1.13, 6.09], [5.79, -6.28, 6.08], [10.35, -3.67, 6.1], [9.45, -1.12, 6.06], [8.53, -6.27, 6.06], [12.17, -4.88, 8.4], [11.27, -2.32, 8.37], [10.42, 0.25, 8.29], [1.28, -5.01, 8.41], [0.36, -2.4, 8.42], [13.11, 0.21, 8.39], [3.99, -5.07, 8.34], [3.09, -2.5, 8.37], [2.17, 0.1, 8.38], [6.7, -4.98, 8.3], [5.79, -2.47, 8.33], [4.85, 0.08, 8.32], [9.47, -4.92, 8.26], [8.53, -2.39, 8.3], [7.64, 0.16, 8.17], [10.58, -1.39, 12.08], [7.53, -0.81, 12.1], [4.6, -0.13, 12.08], [1.75, 0.38, 12.07], [12.5, 0.84, 12.05], [9.58, -6.24, 12.06], [6.53, -5.66, 12.06], [3.67, -5.09, 12.08], [0.79, -4.61, 12.07], [11.54, -4.12, 12.06], [8.55, -3.49, 12.11], [5.59, -2.9, 12.09], [2.71, -2.36, 12.08], [13.48, -1.88, 12.06], [10.2, -2.99, 13.47], [7.24, -2.4, 13.48], [4.32, -1.82, 13.5], [1.42, -1.29, 13.48], [12.16, -0.78, 13.46], [9.21, -0.22, 13.4], [6.27, 0.37, 13.46], [3.34, 0.94, 13.5], [0.44, -6.27, 13.48], [11.16, -5.75, 13.44], [8.23, -5.18, 13.45], [5.29, -4.58, 13.48], [2.38, -4.04, 13.49], [13.12, -3.52, 13.47], [10.51, -1.31, 14.88], [7.58, -0.75, 14.9], [4.65, -0.18, 14.94], [1.74, 0.36, 14.94], [12.47, 0.89, 14.9], [9.53, -6.28, 14.87], [6.6, -5.71, 14.91], [3.68, -5.14, 14.94], [0.77, -4.61, 14.93], [11.49, -4.08, 14.9], [8.56, -3.52, 14.9], [5.62, -2.94, 14.93], [2.71, -2.39, 14.95], [13.44, -1.86, 14.92], [10.18, -2.97, 16.33], [7.26, -2.41, 16.35], [4.33, -1.84, 16.39], [1.41, -1.29, 16.38], [12.13, -0.75, 16.34], [9.21, -0.21, 16.31], [6.28, 0.35, 16.35], [3.36, 0.92, 16.39], [0.44, -6.25, 16.36], [11.16, -5.72, 16.33], [8.23, -5.17, 16.33], [5.31, -4.6, 16.37], [2.38, -4.04, 16.4], [13.11, -3.5, 16.35], [10.51, -1.31, 17.75], [7.6, -0.76, 17.76], [4.66, -0.19, 17.81], [1.73, 0.38, 17.82], [12.45, 0.91, 17.77], [9.54, -6.28, 17.75], [6.62, -5.72, 17.77], [3.68, -5.14, 17.83], [0.76, -4.58, 17.81], [11.48, -4.06, 17.76], [8.57, -3.52, 17.76], [5.64, -2.95, 17.79], [2.7, -2.38, 17.84], [13.42, -1.83, 17.79], [1.46, -1.27, 10.64], [12.21, -0.89, 10.62], [9.5, -0.7, 10.48], [6.04, 0.33, 10.65], [3.33, -6.69, 10.65], [0.46, -6.28, 10.64], [11.22, -5.95, 10.59], [8.34, -4.95, 10.64], [5.29, -4.48, 10.65], [2.4, -3.98, 10.64], [13.16, -3.63, 10.62], [10.23, -3.21, 10.67], [7.26, -2.42, 10.67], [4.32, -1.76, 10.67], [7.99, 0.73, 10.22]], "top_of_the_easiest_route_A": [[2.84, -5.92, 22.24], [1.86, -3.54, 22.28], [1.14, -0.99, 22.14], [5.51, -5.69, 22.22], [4.52, -3.18, 22.16], [3.78, -0.6, 22.22], [8.24, -5.53, 22.07], [7.29, -3.04, 22.18], [6.44, -0.48, 22.2], [11.09, -5.78, 22.06], [10.14, -3.08, 22.05], [9.21, -0.42, 22.05], [13.85, 1.66, 22.1], [12.91, -3.39, 22.07], [12.03, -0.74, 22.06], [10.18, -2.98, 19.2], [7.3, -2.43, 19.22], [4.36, -1.84, 19.28], [1.38, -1.24, 19.28], [12.1, -0.73, 19.21], [9.22, -0.23, 19.19], [6.33, 0.34, 19.23], [3.37, 0.92, 19.3], [14.04, 1.52, 19.24], [11.14, -5.72, 19.2], [8.26, -5.19, 19.2], [5.35, -4.61, 19.26], [2.38, -4.01, 19.32], [13.06, -3.46, 19.22], [10.5, -1.34, 20.61], [7.66, -0.77, 20.51], [4.77, -0.21, 20.51], [1.61, 0.48, 20.64], [12.4, 0.93, 20.63], [9.55, 1.38, 20.6], [6.69, -5.72, 20.5], [3.77, -5.15, 20.58], [0.64, -4.49, 20.63], [11.44, -4.07, 20.61], [8.6, -3.58, 20.58], [5.73, -2.95, 20.52], [2.65, -2.31, 20.7], [13.34, -1.78, 20.62], [1.22, -1.23, 1.73], [0.32, -6.38, 1.75], [13.09, -3.79, 1.67], [3.96, -1.12, 1.72], [3.05, -6.3, 1.75], [2.14, -3.77, 1.74], [6.72, -1.06, 1.61], [5.79, -6.21, 1.61], [4.86, -3.67, 1.65], [9.46, -1.09, 1.59], [8.55, -6.22, 1.6], [7.64, -3.64, 1.59], [12.18, -1.19, 1.63], [11.27, -6.3, 1.62], [10.38, -3.69, 1.6], [0.32, -2.41, 3.93], [13.06, 0.17, 3.92], [12.16, -4.95, 3.9], [3.06, -2.41, 3.92], [2.15, 0.15, 3.95], [1.23, -4.98, 3.95], [5.81, -2.37, 3.86], [4.9, 0.18, 3.91], [3.98, -4.98, 3.91], [8.54, -2.34, 3.83], [7.62, 0.23, 3.84], [6.71, -4.93, 3.84], [11.26, -2.38, 3.88], [10.35, 0.21, 3.86], [9.45, -4.93, 3.84], [13.06, -3.65, 6.15], [12.16, -1.06, 6.13], [11.26, -6.21, 6.09], [2.14, -3.68, 6.14], [1.24, -1.1, 6.16], [0.32, -6.23, 6.15], [4.87, -3.65, 6.06], [3.98, -1.1, 6.12], [3.05, -6.25, 6.13], [7.64, -3.63, 6.0], [6.72, -1.07, 6.08], [5.81, -6.23, 6.09], [10.37, -3.62, 6.06], [9.45, -1.06, 6.06], [8.54, -6.22, 6.05], [12.18, -4.85, 8.38], [11.25, -2.25, 8.37], [10.33, 0.32, 8.33], [1.26, -4.99, 8.4], [0.36, -2.37, 8.41], [13.07, 0.25, 8.41], [3.94, -5.05, 8.28], [3.09, -2.48, 8.38], [2.17, 0.12, 8.38], [6.72, -4.75, 8.09], [5.79, -2.41, 8.29], [4.84, 0.09, 8.32], [9.51, -4.84, 8.24], [8.54, -2.31, 8.27], [7.61, 0.08, 8.27], [10.55, -1.4, 12.04], [7.58, -0.8, 12.09], [4.63, -0.16, 12.1], [1.75, 0.38, 12.07], [12.49, 0.84, 12.05], [9.58, -6.36, 12.03], [6.6, -5.78, 12.18], [3.67, -5.1, 12.08], [0.79, -4.62, 12.07], [11.53, -4.14, 12.06], [8.56, -3.56, 12.04], [5.61, -2.92, 12.08], [2.7, -2.35, 12.09], [13.46, -1.89, 12.06], [10.2, -3.01, 13.46], [7.26, -2.44, 13.48], [4.33, -1.84, 13.5], [1.42, -1.3, 13.49], [12.15, -0.79, 13.46], [9.23, -0.26, 13.46], [6.28, 0.34, 13.52], [3.35, 0.93, 13.5], [0.45, -6.27, 13.47], [11.18, -5.76, 13.45], [8.23, -5.21, 13.45], [5.31, -4.62, 13.45], [2.38, -4.04, 13.49], [13.12, -3.53, 13.47], [10.52, -1.34, 14.89], [7.59, -0.78, 14.91], [4.65, -0.2, 14.95], [1.74, 0.36, 14.94], [12.47, 0.88, 14.9], [9.54, -6.3, 14.89], [6.61, -5.72, 14.92], [3.68, -5.15, 14.94], [0.77, -4.61, 14.93], [11.5, -4.09, 14.9], [8.56, -3.54, 14.9], [5.63, -2.96, 14.92], [2.71, -2.4, 14.94], [13.44, -1.86, 14.92], [10.19, -2.98, 16.33], [7.26, -2.42, 16.35], [4.33, -1.85, 16.39], [1.41, -1.29, 16.38], [12.14, -0.76, 16.34], [9.22, -0.23, 16.33], [6.28, 0.34, 16.36], [3.36, 0.91, 16.39], [0.44, -6.26, 16.36], [11.16, -5.73, 16.33], [8.24, -5.18, 16.33], [5.31, -4.61, 16.37], [2.39, -4.05, 16.4], [13.11, -3.51, 16.35], [10.51, -1.32, 17.75], [7.6, -0.77, 17.76], [4.66, -0.2, 17.81], [1.73, 0.38, 17.82], [12.45, 0.91, 17.77], [9.54, -6.29, 17.75], [6.62, -5.72, 17.77], [3.68, -5.15, 17.83], [0.76, -4.58, 17.81], [11.48, -4.07, 17.76], [8.57, -3.53, 17.76], [5.64, -2.96, 17.79], [2.7, -2.39, 17.84], [13.43, -1.83, 17.79], [1.43, -1.26, 10.65], [12.2, -0.92, 10.61], [9.28, -0.41, 10.64], [6.24, 0.17, 10.76], [3.37, -6.7, 10.65], [0.48, -6.29, 10.64], [11.21, -5.94, 10.6], [8.57, -5.17, 10.63], [5.03, -4.31, 10.52], [2.38, -3.98, 10.65], [13.14, -3.6, 10.63], [10.24, -3.16, 10.64], [7.3, -2.39, 10.65], [4.31, -1.72, 10.68], [6.75, 1.87, 9.79]]}, "run_times": ["search for forms and paths on the learned potential PET-MAD, 15 runs (127 to 188 atoms): 1 to 901 s each on 8 vCPUs (AMD EPYC, AMD EPYC 9755, Intel Xeon).", "search for forms and paths on the learned potential PET-MAD, 2 runs (186 to 188 atoms): 4,323 to 8,024 s each on 16 vCPUs (AMD EPYC 9755, Intel Xeon 6975P-C).", "force constants on the learned potential PET-MAD, from which DFT's optimiser starts, 10 runs (187 to 188 atoms): 65 to 391 s each on 8 vCPUs (AMD EPYC 9755).", "r²SCAN relaxations of forms, paths and saddles in the DFT code, 11 runs (187 to 188 atoms): 18 to 264 s each on one H100.", "r²SCAN single point, with a search for lower electronic states, in the DFT code, 19 runs (187 to 188 atoms): 60 to 113 s each on one H100.", "PBEsol stresses of the perfect crystal, for its lattice, in the DFT code (1 atoms): 5 s on 16 vCPUs (AMD EPYC).", "PBEsol single point, with a search for lower electronic states, in the DFT code, 8 runs (187 to 188 atoms): 28 to 45 s each on one H100.", "RPBE stresses of the perfect crystal, for its lattice, in the DFT code (1 atoms): 4 s on 16 vCPUs (AMD EPYC).", "RPBE single point, with a search for lower electronic states, in the DFT code, 8 runs (187 to 188 atoms): 29 to 46 s each on one H100.", "r²SCAN relaxations of forms, paths and saddles in the DFT code, 5 runs (128 to 129 atoms): 167 to 775 s each on 16 vCPUs (AMD EPYC).", "r²SCAN single point, with a search for lower electronic states, in the DFT code, 3 runs (128 to 129 atoms): 37 to 40 s each on one H200.", "PBEsol single point, with a search for lower electronic states, in the DFT code, 3 runs (128 to 129 atoms): 29 to 32 s each on one H200.", "RPBE single point, with a search for lower electronic states, in the DFT code, 3 runs (128 to 129 atoms): 16 to 25 s each on one H200.", "r²SCAN relaxations of forms, paths and saddles in the DFT code, in which at least one calculation stopped for want of memory, 5 runs: 123 to 433 s each on 8 vCPUs (AMD EPYC).", "r²SCAN relaxations of forms, paths and saddles in the DFT code (129 atoms): 398 s on 32 vCPUs (AMD EPYC).", "r²SCAN single point, with a search for lower electronic states, in the DFT code (128 atoms): 310 s on 16 vCPUs (AMD EPYC).", "PBEsol single point, with a search for lower electronic states, in the DFT code (128 atoms): 219 s on 16 vCPUs (AMD EPYC).", "RPBE single point, with a search for lower electronic states, in the DFT code (128 atoms): 174 s on 16 vCPUs (AMD EPYC)."]}